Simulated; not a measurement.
{"formula": "Ba4ZrO6", "space_group": "R-3c", "property": "relaxed structure and formation energy", "method": {"name": "r²SCAN", "program": "dft", "known_error": "On oxides and halides in our tests, it missed measured formation enthalpies by 0.07 eV per atom and volumes by 1% on average. Its competing phases and elements may have used any of our builds. Put on one zero, their energies agreed within 0.13 meV per atom in nine of ten, but about one magnetic run in fifty ended in another state."}, "notes": ["A learned potential took the relaxation's first steps, and DFT finished it. No distortion of lower symmetry was looked for, except any that an order of spins or orbitals brings, so the crystal may be unstable against one.", "The hull is built from a list of measured and predicted phases of these elements, in the same method. Most of those were relaxed by a learned potential and then loosely by DFT, which in a few left the potential's cell as it was.", "In our tests the cohesive energies of 22 transition metals missed by 0.4 eV per atom on average, and a compound carries its elements' errors in proportion.", "A label such as Ba1 counts that element's sites, in the structure's order.", "The formation energy is relative to bcc Ba, ω-Zr (lower in r²SCAN than its usual form) and O₂ molecules.", "Our list of phases has no other structure of this formula, so none was compared.", "The relaxed crystal is itself among the listed phases, one from the Materials Project.", "The gap in r²SCAN is typically 20 to 30% too narrow, by our tests."], "structure": {"cell": {"a": 10.412, "c": 12.926}, "sites": [["Ba", "6a", 0, 0, 0.25], ["Ba", "18e", 0.3611, 0, 0.25], ["Zr", "6b", 0, 0, 0], ["O", "36f", 0.0234, 0.1772, 0.4036]], "relaxed_in": "r²SCAN", "before_relaxation": {"source": "a calculated one from the Materials Project", "space_group": "R-3c", "cell": {"a": 10.553, "c": 13.067}, "sites": [["Ba", "6a", 0, 0, 0.25], ["Ba", "18e", 0.3641, 0, 0.25], ["Zr", "6b", 0, 0, 0], ["O", "36f", 0.0224, 0.1768, 0.4033]]}}, "values": {"formation_energy_eV_per_atom": -3.102, "energy_above_hull_meV_per_atom": 53, "cohesive_energy_eV_per_atom": 5.91, "band_gap_eV": 3.59, "gap_is_direct": true, "least_direct_gap_eV": 3.59, "density_g_per_cm3": 6.05, "volume_Å3_per_atom": 18.39, "magnetic_order": "none", "dimensions_of_bonding": 3, "is_polar": false, "nearest_neighbours_Å": {"Zr–O": 2.14, "Ba–O": 2.64}, "neighbours": {"Ba1": "6 O at 2.64 Å [distorted BaO₆ trigonal prism]", "Ba2": "8 O at 2.81 to 2.97 Å", "Zr": "6 O at 2.14 Å [ZrO₆ octahedron]", "O": "1 Zr at 2.14 Å and 5 Ba at 2.64 to 2.97 Å"}, "shortest_distances_of_other_pairs_Å": {"Ba–Zr": 3.23, "Ba–Ba": 3.76}, "lowest_mixture_of_other_formulas": [{"formula": "Ba2ZrO4", "space_group": "I4/mmm", "share_of_atoms": 0.636, "formation_energy_eV_per_atom": -3.38, "structure_is_from": "the Materials Project"}, {"formula": "BaO", "space_group": "Fm-3m", "share_of_atoms": 0.364, "formation_energy_eV_per_atom": -2.759, "structure_is_from": "the Materials Project"}], "energy_above_that_mixture_meV_per_atom": 53}, "notes_on_the_results": {"notes": ["Through its 6 O, Ba1 shares faces with 2 Zr, edges with 9 Ba, and corners with 6 Ba (Ba–O–Ba 173°). Through its 8 O, Ba2 shares faces with 4 Ba and 2 Zr, edges with 7 Ba, and corners with 6 Ba and 2 Zr. Through its 6 O, Zr shares faces with 8 Ba, and corners with 6 Ba.", "No moments survive from a start with parallel spins.", "The band gap is direct, at Γ."]}, "run_times": {"relaxation_and_ground_state": ["The learned potential PET-MAD, first guess at the structure, which DFT may not use (22 atoms): 11 s on 4 vCPUs (Intel Xeon).", "r²SCAN single point, 2 runs (22 atoms): 28 s (3×3×3 k-mesh, spin-polarised) and 32 s (108 k-points) on 4 vCPUs (Intel Xeon).", "r²SCAN relaxation (22 atoms, 3×3×3 k-mesh, 6 steps): 27 s on 4 vCPUs (Intel Xeon).", "r²SCAN single point with band energies (22 atoms, 3×3×3 k-mesh, bands at 23 k-points): 8 s on 16 vCPUs (Intel Xeon).", "r²SCAN single point with band energies (22 atoms, 3×3×3 k-mesh, bands at 3 k-points): 22 s on 4 vCPUs (Intel Xeon).", "Together these used 10 vCPU-minutes."]}}